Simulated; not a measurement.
{"formula": "PrZn11", "space_group": "I4_1/amd", "property": "optical response and colour of a metal", "method": {"name": "r²SCAN", "program": "our DFT code", "known_error": "In our tests on 21 metals, its reflectance near 633 nm missed the measured one by 4 percentage points in the median, but by 19 to 28 in copper, TiN and AuAl₂, and in an earlier test by 38 in VN."}, "notes": ["The spectrum is that of independent particles, without local fields or spin–orbit coupling. The free electrons' damping isn't calculated, but taken as 0.1 eV. The transitions between bands are smeared by 0.1 eV, and their lifetimes, which would smooth peaks and dips, are left out.", "A reflectance is a flat surface's at normal incidence, and the colour is that of its mirror reflection in daylight. They and ε are means over polarisations. The film is free-standing and has that mean ε, and the sunlight is AM1.5G. The sphere is far smaller than the wavelength, and a value for a range is a mean over photon energy.", "The 4f electrons of Pr are held in the core, so every transition from or to them is missing.", "The lowest plasmon is taken as the first energy at which ε₁ rises through zero with an ε₂ under 2, or under 5 if that zero is sharp. The strongest peak of energy loss can lie far higher. Over 8 eV ε₁ often grazes zero, so the plasmon can be many eV wide, and another zero could have counted. Its energy hasn't been tested against measurement.", "The remaining notes are on the crystal's structure and ground state.", "Pr is calculated as trivalent, with its 4f electrons held in the core, so their moment and levels are left out. Its PAW file is pslibrary's, regenerated with an added f projector that was set by agreement with VASP."], "caution": "The crystal's structure or ground state is in some doubt; see the notes after the results.", "structure": {"origin_choice": 2, "cell": {"a": 10.509, "c": 6.762}, "sites": [["Pr", "4a", 0, 0.75, 0.125], ["Zn", "4b", 0, 0.25, 0.375], ["Zn", "8d", 0, 0, 0.5], ["Zn", "32i", 0.1226, 0.0442, 0.1791]], "relaxed_in": "r²SCAN", "starting_structure": "a calculated one from the Materials Project"}, "values": {"unscreened_plasma_energy_of_free_electrons_eV": 3.88, "least_unscreened_plasma_energy_over_polarisations_eV": 3.69, "polarisation_of_plasmon_and_onset": "along c", "lowest_plasmon_eV": 12.36, "interband_onset_eV": null, "reflectance_percent": {"450 nm": 71, "550 nm": 68, "633 nm": 65, "650 nm": 65}, "permittivity_at_633_nm": {"ε1": 2.6, "ε2": 46}, "interband_ε2": {"0.5 eV": 64, "0.75 eV": 54, "1 eV": 40, "1.25 eV": 37, "1.5 eV": 43, "2 eV": 46, "3 eV": 20, "5 eV": 4.8}, "colour_CIELAB": {"L*": 86, "a*": -2, "b*": -2, "C*": 3}, "sunlight_absorbed_by_an_opaque_piece_percent": 34, "daylight_through_a_10_nm_film_percent": 8, "width_of_hyperbolic_range_eV": 0.0, "absorption_of_a_small_sphere_in_water_um2_per_um3": {"400 to 700 nm": 7.6, "700 to 1350 nm": 3.2}, "mean_interband_ε2_from_800_to_2500_nm": 45}, "ground_state": {"method": "r²SCAN", "program": "our DFT code", "energy_above_hull_meV_per_atom": 0, "magnetic_order_without_4f_moments": "none"}, "notes_on_the_results": {"notes": ["The free electrons' plasma energy is 3.88 eV (3.7 across c and 4.2 along c). The plasmon is given for light polarised along c, where the crystal conducts best. That polarisation's ε₁ first rises through zero at 0.98 eV, but with an ε₂ of 39 that is too damped to count as a plasmon. The lowest zero that is sharp, or has little loss, is the plasmon at 12.36 eV.", "Up to 8 eV, the mean ε₂ of the transitions between bands has a local peak of 46 at 2.0 eV. For light polarised along c, the ε₂ of the transitions between bands is already over 1 at 0.3 eV, the lowest energy that is looked at, so no onset is given. A clear window, in which it stays under 1 just above the plasmon, is looked for only where the plasmon lies under 5 eV.", "At 633 nm, by axis, ε is 6.1 + 45i across c and −4.5 + 48i along c. Depending on the polarisation, it reflects 64% across c and 68% along c, a contrast of 4 points.", "The absorption of a small sphere of it in water has no strong, clear peak between 0.5 and 5 eV, but rises to 63 μm² per μm³ by 5 eV. The sphere's plasmon needs ε₁ near −3.5 and a small ε₂.", "From 1.83 eV to 2.08 eV, ε₁ is negative for one polarisation and positive for another, and that is the widest of several such stretches. But to count as hyperbolic it has to be larger in size than ε₂ in both, and no such range is 0.05 eV wide. Within that stretch it comes nearest at 1.98 eV, where ε is 4.8 + 45i across c and −5.4 + 48i along c.", "The remaining notes are on the crystal's structure and ground state.", "Learned potentials relaxed some other structures of this formula and put them higher, and DFT didn't calculate them, so one may still be lower."]}, "run_times": {"this_property": ["Our DFT code, r²SCAN single point with independent-particle optics (24 atoms, 160 k-points, 80-point k-mesh for the optics, 269 bands, k·p interpolation between the k-points): 3.4 min on 4 vCPUs (AMD EPYC)."]}}